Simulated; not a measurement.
{"formula": "Zn4SeS3", "space_group": "P-43m", "property": "a dopant's or impurity's charge states, levels and formation energy", "of": {"defect": "Al on Zn's site"}, "series": ["Guests on Zn's site in Zn4SeS3 (P-43m)", "Al on Zn's site in different crystals"], "results": {"r²SCAN": {"method": {"name": "r²SCAN supercell at one k-point, searched from several starting structures in PBEsol, corrected for its size, and set against HSE06's band edges, with the energies of the states that are stable or nearly so from a larger supercell of 96 atoms", "program": "VASP 6.6.1 for the supercells and the alignment of the band edges, and our DFT code for the host's permittivities, gap in HSE06 and competing phases, with our own scripts for the search, the relaxations and the size correction", "known_error": "As it's run here, 16 levels of single donors were 0.12 eV from measured ones on average, or 39% of their mean depth. It gave no value for 4 more, which may be the harder ones. The tests of the method as it's run here weren't blind: the calculation, and our rules for which values count, were refined after results on those cases had been seen, though nothing was fitted to them. With earlier builds and no larger supercell, a blind test missed our pass mark on 20 donors, whose depths were 0.15 eV from measured ones on average (75% of the mean depth). Formation energies were checked only for 8 interstitial 3d metals in Si, and were 0.43 eV (16%) from measured ones on average, and mostly too low.", "formation_energies": "They are VASP's, all raised by 0.01 eV, which is our DFT code's difference from it on single points at a charge of +1, each with its own elements. That is because VASP's PAW files here are lighter."}, "values": {"host_band_gap_in_HSE06_eV": 3.03, "stable_charges": [1, 0], "transition_levels": [{"charges": "+1/0", "rests_on": "a hydrogen-like model with r²SCAN's band mass", "above_valence_band_eV": 3.0, "below_conduction_band_eV": 0.03, "kind": "shallow donor"}], "formation_energy_with_fermi_level_at_valence_band_top_eV": {"+1": -1.79, "0": 1.21, "-1": 4.52}, "formation_energy_with_fermi_level_in_mid_gap_eV": -0.28, "growth_for_these_energies": {"favours_the_defect": "most", "chemical_potentials_from_elements_at_0_K_eV": {"Al": -0.28, "Zn": 0.0}, "in_equilibrium_with": ["the phases into which the crystal would decompose, in its place", "elemental Zn", "solid ZnS from the Materials Project", "solid ZnAl₂S₄ from the Materials Project"]}}, "bader_charges": {"method": "Bader's partition of r²SCAN's density in our DFT code, on VASP's structures and spins, in units of e. They are usually much smaller than formal charges.", "by_the_cell's_charge": {"+1": {"guest": 2.34, "atom_that_it_replaces": 0.93, "nearest_neighbours": [{"element": "Se", "count": 1, "mean_charge": -1.09, "in_the_perfect_crystal": -0.84}, {"element": "S", "count": 3, "mean_charge": -1.2, "in_the_perfect_crystal": -0.97}]}}}, "second_code": {"method": "Our DFT code repeated the stable states in r²SCAN as single points on VASP's structures and spins, with its own PAW files and its own energies of the elements. It then searched each for a lower electronic state, with the spin free and the atoms held. The structures, the band edges, any change in a larger supercell and any hydrogen-like estimate are taken from the first calculation, so those aren't checked.", "formation_energy_from_the_elements_in_mid_gap": {"VASP_eV": -0.56, "dft_eV": -0.56, "difference_as_percent": 1.6}, "search_by_charge": {"+1": "It found no state more than 0.05 eV lower."}}}, "HSE06": {"method": {"name": "HSE06 supercell at one k-point, with the atoms relaxed from where r²SCAN left them after a search in PBEsol, and corrected for its size, with r²SCAN's changes of energy in a larger supercell of 96 atoms", "program": "Our DFT code, after the semilocal runs in VASP 6.6.1, with our own scripts for the search, the relaxations and the size correction", "known_error": "As it's run here, 19 levels of single donors were 0.10 eV from measured ones on average, or 32% of their mean depth. It gave no value for 1 more, which may be the harder ones. The tests of the method as it's run here weren't blind: the calculation, and our rules for which values count, were refined after results on those cases had been seen, though nothing was fitted to them. With an earlier build of VASP, no larger supercell and the atoms held, a blind test missed our pass mark on 20 donors, whose depths were 0.13 eV from measured ones on average (59% of the mean depth)."}, "values": {"host_band_gap_eV": 3.03, "stable_charges": [1, 0], "transition_levels": [{"charges": "+1/0", "rests_on": "a hydrogen-like model with r²SCAN's band mass", "above_valence_band_eV": 3.0, "below_conduction_band_eV": 0.03, "kind": "shallow donor"}]}}, "DD-RSH-CAM": {"method": {"name": "DD-RSH-CAM supercell at one k-point, with the atoms relaxed from where r²SCAN left them after a search in PBEsol, and corrected for its size, with r²SCAN's changes of energy in a larger supercell of 96 atoms", "program": "Our DFT code, after the semilocal runs in VASP 6.6.1, with our own scripts for the search, the relaxations and the size correction", "known_error": "As it's run here, 20 levels of single donors were 0.15 eV from measured ones on average, or 50% of their mean depth, and mostly too deep. The tests of the method as it's run here weren't blind: the calculation, and our rules for which values count, were refined after results on those cases had been seen, though nothing was fitted to them. With an earlier build of VASP, no larger supercell and the atoms held, a blind test missed our pass mark on 17 donors, whose depths were 0.19 eV from measured ones on average (79% of the mean depth)."}, "values": {"host_band_gap_eV": 3.71, "stable_charges": [1, 0], "transition_levels": [{"charges": "+1/0", "rests_on": "a hydrogen-like model with r²SCAN's band mass", "above_valence_band_eV": 3.67, "below_conduction_band_eV": 0.03, "kind": "shallow donor"}]}}}, "agreement": "The functionals r²SCAN, HSE06 and DD-RSH-CAM agree that this defect can turn positive (a donor level), and that it is stable at a charge of +1 and 0. A level counts here however deep it is, and needn't dope the crystal. The one level that can be compared is (+1/0): r²SCAN, HSE06 and DD-RSH-CAM make it shallow by the same hydrogen-like model, and differ by under 1% of the gap. These results aren't independent: the hybrids start from r²SCAN's structures and spins, or from each other's, and try no other charge, and r²SCAN takes HSE06's band edges.", "formation_energy_from_the_elements_in_mid_gap": {"about": "The guest comes from its element at 0 K, and any atom that it replaces returns to its own, so no compound limits their chemical potentials. The Fermi level is in the middle of HSE06's gap, and each method has its own lowest charge there. The elements have r²SCAN's structures and magnetic orders in each method, but for weak moments and moves worth under 0.05 eV, and any change that r²SCAN found in a larger supercell is added in each. Unless it's noted otherwise, the r²SCAN and rev-vdW-DF2 values are VASP's, shifted by our DFT code's difference from it on single points in r²SCAN. The HSE06 value comes from the same code and supercells as its levels, with no dispersion forces. The rev-vdW-DF2 value comes from single points in VASP on r²SCAN's structures and spins, at each charge within 0.5 eV of the lowest in r²SCAN. HSE06's and rev-vdW-DF2's formation energies haven't been checked against measurements.", "r²SCAN": {"program": "VASP, shifted towards our DFT code", "charge": 1, "energy_eV": -0.56}, "HSE06": {"program": "our DFT code", "charge": 1, "energy_eV": -0.54, "by_charge_with_fermi_level_at_valence_band_top_eV": {"+1": -2.06}}, "rev-vdW-DF2": {"program": "VASP, shifted towards our DFT code", "charge": 1, "energy_eV": -0.59}, "agreement": {"on_the_sign": "they agree", "spread_eV": 0.05, "spread_as_percent_of_the_mean_size": 9}}, "explaining_quantities": {"about": "These are for the first supercell, and the charges that came out stable, except those whose energy is only an estimate. Each functional relaxes from the last one's structure, and stops once it's predicted to gain under 8 meV more (16 in r²SCAN, after its first step), so distances may be a few hundredths of an Å off its own minimum, or still the last one's. One k-point can split bonds that should be equal, by as much as 6% for a soft centre in a narrow gap, and so a splitting of that size doesn't show a real distortion. A guest's move off its site may be false too. Orbitals are Kohn–Sham ones at the supercell's one k-point, which misses the band edges, and count from that functional's own valence-band top with no correction for the cell's charge, so they aren't transition levels. The nearest atoms needn't all be bonded.", "host_band_edges_on_r²SCAN's_structure_with_the_mean_potentials_aligned": {"r²SCAN": {"valence_band_top_eV": 0.0, "conduction_band_bottom_eV": 2.4}, "HSE06": {"valence_band_top_eV": -0.42, "conduction_band_bottom_eV": 2.62}}, "host_static_permittivity_in_r²SCAN_principal_values": [8.8, 8.8, 8.8], "r²SCAN": {"moments_and_shares": "within VASP's atomic spheres", "nearest_atoms_of_the_replaced_atom_Å": {"S": [2.34, 2.34, 2.34], "Se": [2.42]}, "by_charge": {"+1": {"nearest_atoms_Å": {"S": [2.28, 2.28, 2.28], "Se": [2.37]}, "guest_off_its_site_Å": 0.02, "largest_move_of_a_host_atom_Å": 0.07, "the_cell's_moment_μB": 0, "highest_filled_orbital": {"eV": -0.56, "percent_on_the_guest": 0}, "lowest_empty_orbital": {"eV": 3.56, "percent_on_the_guest": 4}}}}, "HSE06": {"moments_and_shares": "Hirshfeld's and Voronoi's, in our DFT code", "nearest_atoms_of_the_replaced_atom_Å": {"S": [2.34, 2.34, 2.34], "Se": [2.42]}, "by_charge": {"+1": {"nearest_atoms_Å": {"S": [2.28, 2.28, 2.28], "Se": [2.38]}, "guest_off_its_site_Å": 0.01, "largest_move_of_a_host_atom_Å": 0.07, "the_cell's_moment_μB": 0, "highest_filled_orbital": {"eV": -0.59, "percent_on_the_guest": 0}, "lowest_empty_orbital": {"eV": 4.2, "percent_on_the_guest": 8}}}}, "DD-RSH-CAM": {"moments_and_shares": "Hirshfeld's and Voronoi's, in our DFT code", "nearest_atoms_of_the_replaced_atom_Å": {"S": [2.34, 2.34, 2.34], "Se": [2.42]}, "by_charge": {"+1": {"nearest_atoms_Å": {"S": [2.26, 2.26, 2.26], "Se": [2.35]}, "guest_off_its_site_Å": 0.01, "largest_move_of_a_host_atom_Å": 0.1, "the_cell's_moment_μB": 0, "highest_filled_orbital": {"eV": -0.57, "percent_on_the_guest": 0}, "lowest_empty_orbital": {"eV": 4.83, "percent_on_the_guest": 8}}}}}, "structure": {"host": {"relaxed_in": "r²SCAN", "relaxed_by": "our DFT code", "cell": {"a": 5.459}, "sites": [["Zn", "4e", 0.2564, 0.2564, 0.2564], ["Se", "1a", 0, 0, 0], ["S", "3c", 0, 0.5, 0.5]], "starting_structure": "an ordered model of a disordered alloy, made by putting other elements into a structure from the Materials Project or the Crystallography Open Database and relaxing it with the learned potential PET-OMat"}, "defect_in_r²SCAN": {"supercell_vectors_Å": [[-5.459, -5.459, 5.459], [-5.459, 5.459, 5.459], [-5.459, 0.0, -10.918]], "the_16_nearest_atoms_from_the_guest_by_charge_Å": {"+1": [["S", 1.3, -1.34, 1.3], ["S", -1.34, 1.3, 1.3], ["S", 1.31, 1.3, -1.35], ["Se", -1.37, -1.37, -1.37], ["Zn", 0.05, 2.68, 2.68], ["Zn", 2.69, 2.68, 0.05], ["Zn", 2.69, 0.04, 2.7], ["Zn", -0.03, 2.67, -2.79], ["Zn", -2.8, 2.68, -0.03], ["Zn", 2.68, -2.8, -0.01], ["Zn", -0.02, -2.8, 2.69], ["Zn", -2.81, -0.02, 2.68], ["Zn", 2.68, -0.03, -2.82], ["Zn", 0.03, -2.81, -2.81], ["Zn", -2.81, 0.04, -2.8], ["Zn", -2.82, -2.81, 0.03]]}}}, "notes": {"on all the methods": ["Charges from +1 to −1 were calculated, in a supercell of 48 atoms whose images lie 9.5 Å apart. There, at one mean-value k-point, away from Γ, VASP relaxed 35 defect structures with PBEsol, and then, with r²SCAN, the best at each charge that the defect held. A relaxation stops, often at its first step in the second functional, once it is predicted to gain under 4 meV more in the first or 8 meV in the second (16 after its first step), and that gain is counted. One that runs out of steps may have up to 50 meV left. The size correction (after Kumagai and Oba) uses a static permittivity of 8.8. Of the structures in PBEsol, 20 began from random distortions, at charges of +1, 0 and −1. Where PBEsol left other forms near the best there, the lowest few were relaxed in r²SCAN too. Last, four in PBEsol began from the best structure of a nearby charge. That stage found no clearly lower state that is counted.", "Only the nearest neighbours are listed, so longer bonds may be left out.", "Every value leaves out spin–orbit coupling, which in r²SCAN narrows the host's gap by 0.05 eV (2%).", "The host was relaxed with its symmetry kept. On a coarser k-mesh that both codes took, VASP's gap with the supercell's PAW files differs from our DFT code's in HSE06 by −0.020 eV (−0.7%), and in DD-RSH-CAM by −0.018 eV (−0.5%).", "DD-RSH-CAM's share of exact exchange comes from the electronic permittivity in r²SCAN, and wasn't made self-consistent. Fitted to the screening in the random-phase approximation on r²SCAN's bands, its inverse range is 1.28 Å⁻¹.", "The search can still miss a lower structure. In 91 settled defects of a random sample, twelve further random starting structures at each charge that they held lowered the least energy at some Fermi level by over 0.1 eV in 11, in r²SCAN's first supercell. The median of those falls was 0.4 eV (17% of the gap), and the largest 1.9 eV. Counting unstable charges too, 27 of 424 states fell by over 0.1 eV. This record's values include no such further random structures.", "To scale any error here, 0.1 eV is 3.3% of this crystal's gap in HSE06. The tests and other runs of ours that the methods' notes cite mostly used earlier builds of the programs."], "on r²SCAN": ["Aligned by the mean electrostatic potential, HSE06's valence-band top lies 0.42 eV below r²SCAN's, and its conduction-band bottom 0.22 eV above r²SCAN's, whose gap is 2.40 eV with the supercell's settings. Unless it is said below, a deep level stays put while those edges move, so its depth changes by that edge's shift.", "With r²SCAN, VASP also relaxed the states that are stable or nearly so in a larger supercell, of 96 atoms whose images lie 13.4 Å apart, and corrected them likewise. That changed their energies by −0.02 eV at +1 and +0.02 eV at −1. The results include those changes, while the structures are the first cell's. Any other charge takes the change of the nearest one that was repeated. Counting from the valence-band top, the first cell alone gave (+1/0) shallow, about 0.034 eV from the conduction-band bottom by a hydrogen-like model.", "The level (+1/0) is shallow: no deeper state of its electron was found by a search that began in PBEsol, and a hydrogen-like model with a calculated band mass of 0.19 free-electron masses binds it by roughly 0.034 eV. No negative state was found to be stable in the gap (though the crossing (+1/−1) lies only 0.12 eV inside the conduction band).", "At a charge of +1, it has 3 S at 2.28 Å and 1 Se at 2.37 Å, where Zn had 3 S at 2.34 Å and 1 Se at 2.42 Å.", "At a charge of −1 it or the atoms near it can rearrange, but the best such structure that was found misses being stable by 0.28 eV where it comes nearest: it has 3 S at 2.35 Å, 2 Zn at 2.61 to 2.76 Å and 1 Se at 2.72 Å, where Zn had 3 S at 2.34 Å and 1 Se at 2.42 Å, and lies 0.6 Å off the site, and 2 Zn atoms have moved 0.6 to 0.8 Å towards the defect's site.", "These energies put the crystal 8 meV per atom above its competing phases of other formulas, which is within the functional's error, so it is taken as level with them, which narrows the chemical potentials' range or fixes them.", "With the Fermi level less than 1.79 eV above the valence-band top its energy is below zero, so it would form until it had pushed the Fermi level back.", "HSE06 often makes so wide a gap too narrow, by a few tenths of an eV or, in the widest, by over 2 eV, so levels may lie further from one edge or both than is given, and one just inside the true gap may be missed. The edges' error also passes into the formation energies of charged states, and of those with a shallow or localised carrier.", "The chemical potentials rest on energies at 0 K in r²SCAN, by our DFT code, of the elements, the host and any competing phases, each relaxed within its symmetry and searched for lower magnetic states in small cells. Those phases were picked from lists of known and predicted crystals by earlier calculations and learned potentials' estimates, so one may have been missed. Unmeasured cells that seem to be only the host with a little of the guest weren't counted."], "on HSE06": ["Our DFT code then relaxed the perfect cell and three of the defect's structures in HSE06, on the same lattice. The perfect cell's atoms hardly moved. The valence-band top and the gap of 3.03 eV are HSE06's by our DFT code for the crystal's own cell, whose atoms were relaxed likewise, but on a k-mesh and with its symmetry kept. That hardly changed the gap.", "At each structure's end our DFT code searched for a lower electronic state, with the net spin free. The atoms were held in that search, so it can miss a state that is lower only once they have moved. For the states that count it found none more than 0.03 eV lower.", "With r²SCAN, VASP also relaxed the states that are stable or nearly so in a larger supercell, of 96 atoms whose images lie 13.4 Å apart, and corrected them likewise. That changed their energies by −0.02 eV at +1 and +0.02 eV at −1. HSE06 wasn't run in that cell, and its energies at those charges are given the same changes. Any other charge takes the change of the nearest one that was repeated.", "As the Fermi level rises through the gap, the defect's charge goes from +1 to 0. (+1/0) is shallow: no deeper state of its electron was found, and a hydrogen-like model with a calculated band mass of 0.19 free-electron masses binds it by roughly 0.034 eV. No negative state was found to be stable in the gap (though the crossing (+1/−1) lies only 0.20 eV inside the conduction band).", "Counting from the valence-band top, the study from r²SCAN's energies, in the same gap, has (+1/0) shallow, about 0.034 eV from the conduction-band bottom by a hydrogen-like model.", "At a charge of +1, it has 3 S at 2.28 Å and 1 Se at 2.38 Å, where Zn had 3 S at 2.34 Å and 1 Se at 2.42 Å.", "At a charge of −1 it can rearrange, but the best such structure that was found misses being stable by 0.44 eV where it comes nearest: it has 3 S at 2.33 Å, 2 Zn at 2.61 to 2.76 Å and 1 Se at 2.69 Å, where Zn had 3 S at 2.34 Å and 1 Se at 2.42 Å, and lies 0.6 Å off the site, and 2 Zn atoms have moved 0.6 to 0.8 Å towards the defect's site.", "The defect's own relaxation in HSE06 gained 0.00 eV at +1, 0.00 eV at 0 and 0.01 eV at −1.", "A shallow level's depth isn't the hybrid's own, since the model takes the mass and permittivity that the study in r²SCAN used. HSE06 often makes so wide a gap too narrow, by a few tenths of an eV or, in the widest, by over 2 eV, so levels may lie further from one edge or both than is given, and one just inside the true gap may be missed."], "on DD-RSH-CAM": ["Our DFT code then relaxed the perfect cell and three of the defect's structures in DD-RSH-CAM, on the same lattice. The perfect cell's atoms hardly moved. The valence-band top and the gap of 3.71 eV are DD-RSH-CAM's by our DFT code for the crystal's own cell, whose atoms were relaxed likewise, but on a k-mesh and with its symmetry kept. That widened the gap by 0.01 eV. DD-RSH-CAM's share of exact exchange falls from 100% at short range to 18% at long range, which is the inverse of the crystal's electronic permittivity, and is half way between at 0.4 Å.", "At each structure's end our DFT code searched for a lower electronic state, with the net spin free. The atoms were held in that search, so it can miss a state that is lower only once they have moved. For the states that count it found none more than 0.03 eV lower.", "With r²SCAN, VASP also relaxed the states that are stable or nearly so in a larger supercell, of 96 atoms whose images lie 13.4 Å apart, and corrected them likewise. That changed their energies by −0.02 eV at +1 and +0.02 eV at −1. DD-RSH-CAM wasn't run in that cell, and its energies at those charges are given the same changes. Any other charge takes the change of the nearest one that was repeated.", "As the Fermi level rises through the gap, the defect's charge goes from +1 to 0. (+1/0) is shallow: no deeper state of its electron was found, and a hydrogen-like model with a calculated band mass of 0.19 free-electron masses binds it by roughly 0.034 eV. No negative state was found to be stable in the gap (though −1 misses by under 0.01 eV).", "Counting from the valence-band top, the study from r²SCAN's energies, in HSE06's gap of 3.0 eV, has (+1/0) shallow, about 0.034 eV from the conduction-band bottom by a hydrogen-like model.", "At a charge of +1, it has 3 S at 2.26 Å and 1 Se at 2.35 Å, where Zn had 3 S at 2.34 Å and 1 Se at 2.42 Å.", "At a charge of −1 it can rearrange, but the best such structure that was found misses being stable by 0.00 eV where it comes nearest: it has 3 S at 2.32 Å, 2 Zn at 2.66 to 2.78 Å and 1 Se at 2.70 Å, where Zn had 3 S at 2.34 Å and 1 Se at 2.42 Å, and lies 0.6 Å off the site, and 2 Zn atoms have moved 0.6 to 0.7 Å towards the defect's site.", "The defect's own relaxation in DD-RSH-CAM gained 0.01 eV at +1, 0.02 eV at 0 and 0.06 eV at −1.", "A shallow level's depth isn't the hybrid's own, since the model takes the mass and permittivity that the study in r²SCAN used."]}, "run_times": ["HSE06 single point, with a search for lower states, in our DFT code (48 atoms): 111 s on 8 vCPUs (AMD EPYC).", "HSE06 relaxation, with a search for lower states, in our DFT code, 4 runs (48 atoms): 55 to 480 s each on 8 vCPUs (AMD EPYC, Intel Xeon).", "HSE06 band edges of the host in our DFT code (8 atoms): 5 s on 16 vCPUs (AMD EPYC).", "HSE06 relaxation of the host's own cell in our DFT code (8 atoms): 12 s on 8 vCPUs (AMD EPYC).", "HSE06 band edges of the host in our DFT code (8 atoms): 9 s on 8 vCPUs (AMD EPYC).", "DD-RSH-CAM single point, with a search for lower states, in our DFT code (48 atoms): 128 s on 8 vCPUs (AMD EPYC).", "DD-RSH-CAM relaxation, with a search for lower states, in our DFT code, 4 runs (48 atoms): 63 to 314 s each on 8 vCPUs (AMD EPYC, Intel Xeon).", "DD-RSH-CAM band edges of the host in our DFT code (8 atoms): 8 s on 16 vCPUs (AMD EPYC).", "DD-RSH-CAM relaxation of the host's own cell in our DFT code (8 atoms): 11 s on 8 vCPUs (AMD EPYC).", "DD-RSH-CAM band edges of the host in our DFT code (8 atoms): 12 s on 8 vCPUs (AMD EPYC).", "HSE06 single point of a reference in our DFT code, 2 runs (1 to 2 atoms): 11 to 15 s each on 8 vCPUs (AMD EPYC).", "r²SCAN single point, with a search for lower states, in our DFT code, 2 runs (48 atoms): 29 to 49 s each on 8 vCPUs (AMD EPYC, Intel Xeon).", "r²SCAN single point of a reference in our DFT code, 2 runs (1 to 2 atoms): 3 to 4 s each on 8 vCPUs (AMD EPYC)."]}